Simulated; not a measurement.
{"solid": "Pd5Al", "about": "A crystal that was calculated as a possible film or rival in conductors' atomic layer deposition. It may be unstable, or no solid at these temperatures. It was relaxed from a database's structure, with no shaking. No other forms were searched, so this needn't be the lowest or the usual one.", "method": "Plane-wave PAW DFT, with no Hubbard U or spin–orbit coupling. rev-vdW-DF2 made the structures, and the other functionals are single points on those. Each energy had a search for lower electronic states, and is extrapolated to no smearing. optB88-vdW is close kin to rev-vdW-DF2, so their agreement shows little, and RPBE has no dispersion, which leaves layered and molecular crystals strained or unbound. Every functional's thermal terms come from rev-vdW-DF2's harmonic phonons (by phonopy), at a fixed volume, with no electronic, magnetic or configurational entropy. Melting, sublimation and other changes of phase are ignored.", "lab_check": "Against 26 measured enthalpies of formation of silicides and aluminides, the mean absolute error was 0.032 eV an atom (5.9% of the mean size) in rev-vdW-DF2, 0.046 (8.6%) in r²SCAN+rVV10, 0.049 (9.1%) in optB88-vdW and 0.026 (4.8%) in RPBE. In rev-vdW-DF2, 226 differences between them of over 0.1 eV an atom (0.29 on average) were 15% off, and 100% had the right sign. So rev-vdW-DF2 met our pass mark (0.07 eV an atom and 15%, with differences under 50% off and 85% right in sign). Other solids weren't checked.", "formation_in_eV_an_atom": {"from": "solid Pd and solid Al", "static_energy": {"rev-vdW-DF2": -0.46, "r²SCAN+rVV10": -0.457, "optB88-vdW": -0.462, "RPBE": -0.45}, "agreement_on_that": "The methods agree on the sign, and range over 0.01 eV an atom, or 3% of their mean.", "enthalpy_at_298_K": {"rev-vdW-DF2": -0.459, "r²SCAN+rVV10": -0.457, "optB88-vdW": -0.461, "RPBE": -0.45}, "free_energy_at_200_°C": {"rev-vdW-DF2": -0.458, "r²SCAN+rVV10": -0.455, "optB88-vdW": -0.46, "RPBE": -0.449}, "free_energy_at_300_°C": {"rev-vdW-DF2": -0.458, "r²SCAN+rVV10": -0.455, "optB88-vdW": -0.46, "RPBE": -0.448}, "free_energy_at_400_°C": {"rev-vdW-DF2": -0.457, "r²SCAN+rVV10": -0.455, "optB88-vdW": -0.459, "RPBE": -0.448}}, "in_rev-vdW-DF2": {"space_group": "Pnma (62)", "volume_in_Å³_an_atom": 14.74, "shortest_distances_in_Å": {"Al–Al": 3.243, "Al–Pd": 2.551, "Pd–Pd": 2.696}, "structure": {"cell": {"a_Å": 10.838, "b_Å": 4.003, "c_Å": 8.155, "alpha": 90.0, "beta": 90.0, "gamma": 90.0}, "fractional_positions": "Al 0.9198 0.7500 0.1146; Al 0.5802 0.2500 0.6146; Al 0.0802 0.2500 0.8854; Al 0.4198 0.7500 0.3854; Pd 0.0430 0.2500 0.2186; Pd 0.2036 0.7500 0.7152; Pd 0.3356 0.2500 0.5448; Pd 0.6644 0.7500 0.4552; Pd 0.8356 0.2500 0.9552; Pd 0.7964 0.2500 0.2848; Pd 0.4570 0.7500 0.7186; Pd 0.0698 0.2500 0.5712; Pd 0.5698 0.2500 0.9288; Pd 0.7036 0.7500 0.7848; Pd 0.1837 0.7500 0.3857; Pd 0.4302 0.7500 0.0712; Pd 0.5430 0.2500 0.2814; Pd 0.9570 0.7500 0.7814; Pd 0.2964 0.2500 0.2152; Pd 0.1644 0.7500 0.0448; Pd 0.8163 0.2500 0.6143; Pd 0.9302 0.7500 0.4288; Pd 0.3163 0.2500 0.8857; Pd 0.6837 0.7500 0.1143"}, "phonons": {"atoms_in_the_supercell": 48, "highest_in_cm⁻¹_with_no_LO–TO_splitting": 307, "zero_point_energy_in_eV_an_atom": 0.03, "entropy_at_298_K_in_J/K_a_mole_of_formula_units": 207.3}}, "doubts": ["All four functionals make solid Pd a weak ferromagnet, which the real metal isn't. The energies of formation count from that state."], "run_times": ["rev-vdW-DF2 relaxation of a crystal (24 atoms): 35 s on 16 vCPUs (Intel Xeon).", "rev-vdW-DF2 single point, with a search for lower electronic states (24 atoms): 65 s on 16 vCPUs (AMD EPYC).", "r²SCAN+rVV10 single point, with a search for lower electronic states (24 atoms): 185 s on 16 vCPUs (AMD EPYC).", "optB88-vdW single point, with a search for lower electronic states (24 atoms): 104 s on 16 vCPUs (AMD EPYC).", "RPBE single point, with a search for lower electronic states (24 atoms): 79 s on 16 vCPUs (AMD EPYC).", "rev-vdW-DF2 forces for phonopy's finite displacements, in the DFT code (48 atoms): 256 s on 16 vCPUs (AMD EPYC)."]}